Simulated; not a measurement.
{"formula": "Na3Dy3PaS8", "space_group": "R-3m", "property": "relaxed structure and formation energy", "method": {"name": "r²SCAN", "program": "our DFT code", "known_error": "On compounds of Pa to Cm in our tests, with or without rVV10, it missed over 50 measured formation enthalpies by 0.07 to 0.08 eV per atom and 147 volumes by 2.2% on average. Its competing phases and elements may have used any of our builds. Put on one zero, their energies agreed within 0.13 meV per atom in nine of ten, but about one magnetic run in fifty ended in another state."}, "notes": ["A learned potential took the relaxation's first steps, and DFT finished it. No distortion of lower symmetry was looked for, except any that an order of spins or orbitals brings, so the crystal may be unstable against one.", "The values with spin–orbit coupling rest on a further run, with no atom moved and the spins started along c. All the others leave it out. With Pa to Cm we haven't tested the coupling's effect on the formation energy against measurement, and it can differ much between functionals and between programs.", "The hull is built from a list of measured and predicted phases of these elements, in the same method. Most of those were relaxed by a learned potential and then loosely by DFT, which in a few left the potential's cell as it was.", "A label such as S1 counts that element's sites, in the structure's order.", "Our list of phases has no other structure of this formula, so none was compared.", "Few compounds of Pa have been made, so a missing competing phase is likelier than usual.", "Dy is calculated as trivalent, with its 4f electrons held in the core, so their moment and levels are left out. Its PAW file is pslibrary's, regenerated with an added f projector that was set by agreement with VASP.", "Holding 4f in the core leaves false steps in formation energy from one lanthanide to the next. The energy above the hull mostly cancels these steps. A frozen 4f shell overstates the lanthanides' contraction. In our r²SCAN tests against measured cells, insulators' volumes were typically 2% too large with Pr or Nd and 1 to 2% too small with Dy to Tm, against 0.5% too large with Y, La or Lu.", "A partly filled 5f shell has several states in r²SCAN, and a calculation can end in one that is up to 0.1 eV per atom above the lowest, with another gap and another ranking of the magnetic orders.", "The moments on protactinium are the spins alone, without the orbital moment, which opposes the spin and is usually as large or larger. The real moments on protactinium, and their order, may be quite different, or they may vanish.", "Protactinium has no stable isotope, so this crystal is radioactive.", "In our tests on compounds of Th, Pa and U, spin–orbit coupling's change in the formation energy was up to 0.08 eV per atom more positive in VASP than in our DFT code.", "Its values with spin–orbit coupling are our DFT code's without it, plus the changes that VASP finds in r²SCAN, since our DFT code can't add it with our PAW files that hold 4f electrons in the core.", "r²SCAN can choose the wrong magnetic order, or give one to a crystal that really has none."], "caution": "Some of these results are doubtful; see the notes after them.", "structure": {"cell": {"a": 7.989, "c": 19.898}, "sites": [["Na", "9d", 0.5, 0, 0.5], ["Dy", "9e", 0.5, 0, 0], ["Pa", "3a", 0, 0, 0], ["S", "6c", 0, 0, 0.2577], ["S", "18h", 0.1659, 0.8341, 0.0746]], "relaxed_in": "r²SCAN", "before_relaxation": {"source": "a calculated one from the Alexandria database", "space_group": "R-3m", "cell": {"a": 8.002, "c": 20.16}, "sites": [["Na", "9d", 0.5, 0, 0.5], ["Dy", "9e", 0.5, 0, 0], ["Pa", "3a", 0, 0, 0], ["S", "6c", 0, 0, 0.2581], ["S", "18h", 0.1649, 0.8351, 0.0737]]}}, "values": {"formation_energy_eV_per_atom": -2.081, "energy_above_hull_meV_per_atom": 20, "band_gap_eV": 0.49, "gap_is_direct": true, "least_direct_gap_eV": 0.49, "density_g_per_cm3": 4.73, "volume_Å3_per_atom": 24.44, "magnetic_order_without_4f_moments": "ferromagnetic", "kind_of_order_is_decided_in_this_method": false, "net_moment_without_4f_moments_μB_per_formula_unit": 1.0, "formation_energy_with_spin_orbit_eV_per_atom": -2.069, "band_gap_with_spin_orbit_eV": 0.41, "dimensions_of_bonding": 3, "is_polar": false, "nearest_neighbours_Å": {"Pa–S": 2.73, "Dy–S": 2.75, "Na–S": 2.93}, "neighbours": {"Na": "6 S (2 at 2.93 and 4 at 2.94 Å) [NaS₆ octahedron, angles 85 to 95°]", "Dy": "6 S at 2.75 Å [DyS₆ octahedron, angles 86 to 94°]", "Pa": "6 S at 2.73 Å [PaS₆ octahedron, angles 87 to 93°]", "S1": "3 Dy at 2.75 Å and 3 Na at 2.93 Å", "S2": "1 Pa at 2.73 Å, 2 Dy at 2.75 Å and 2 Na at 2.94 Å"}, "shortest_distances_of_other_pairs_Å": {"Na–Na": 3.99, "Dy–Dy": 3.99, "Dy–Pa": 3.99}, "lowest_mixture_of_other_formulas": [{"formula": "NaDyS2", "space_group": "R-3m", "share_of_atoms": 0.8, "formation_energy_eV_per_atom": -2.148, "structure_is_from": "the Materials Project"}, {"formula": "PaS2", "space_group": "P-62m", "share_of_atoms": 0.2, "formation_energy_eV_per_atom": -1.915, "structure_is_by_analogy": true}], "energy_above_that_mixture_meV_per_atom": 20}, "notes_on_the_results": {"notes": ["Another state ties with parallel spins, which are shown by convention.", "Through its 6 S, Na shares edges with 4 Na, 4 Dy and 2 Pa, and corners with 6 Dy. Through its 6 S, Dy shares edges with 4 Na, 4 Dy and 2 Pa, and corners with 6 Na. Through its 6 S, Pa shares edges with 6 Na and 6 Dy.", "The formation energy is relative to bcc Na, hcp Dy (taken without spin, though weak 5d moments would lower that metal by about 20 meV per atom in r²SCAN with 4f frozen), tetragonal Pa and orthorhombic S₈.", "The magnetic order is undecided, since the lowest states are too close to rank with confidence. The spins lie 8.0 Å or more apart and hardly couple, so they would be paramagnetic at all but the lowest temperatures.", "The gap depends on the order: in r²SCAN and on the same k-points, another state, with opposed spins and no net moment, has a gap that is 0.07 eV wider.", "The band gap is direct, at Γ. Both edges of the gap belong to the majority spin. The valence bands are as high at the zone-boundary point k = (0, 0, 1.5), to within 0.01 eV. r²SCAN puts the filled 5f levels of protactinium too high and the empty ones too low, so the real gap may be much wider than r²SCAN's. Here k is in the reciprocal axes of the conventional cell.", "In VASP's r²SCAN, the gap with spin–orbit coupling is 0.46 eV, against 0.55 eV without it. Spin–orbit coupling changes the gap by at most a third, and on average narrows the direct gaps by under a third of the least one, so the bands are taken not to be inverted by it. Its band edges weren't searched for again with spin–orbit coupling, so its gap with that may be too wide."]}, "run_times": {"relaxation_and_ground_state": ["The learned potential PET-OMat, first guess at the structure, which DFT may not use (15 atoms): 11 s on 4 vCPUs (AMD EPYC).", "Our DFT code, r²SCAN single point, 3 runs (15 atoms): from 6 s (4×4×4 k-mesh, light settings) to 13 s (3×3×3 k-mesh, spin-polarised) on 4 vCPUs (AMD EPYC), summing to 28 s.", "Our DFT code, r²SCAN single point, 6 runs (spin-polarised): from 13 s (30 atoms, 32 k-points, light settings) to 78 s (30 atoms, 64 k-points) on 16 vCPUs (Intel Xeon), summing to 2.8 min.", "Our DFT code, r²SCAN relaxation (15 atoms, 4×4×4 k-mesh, spin-polarised, 5 steps): 12 s on 16 vCPUs (Intel Xeon).", "Our DFT code, r²SCAN single point with band energies, 2 runs (15 atoms, 128 k-points, spin-polarised): 18 s (bands at 60 k-points) and 18 s (bands at 13 k-points) on 16 vCPUs."]}}